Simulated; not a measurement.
{"property": "capture of carriers at a defect's level", "host": "β-Ga₂O₃", "formula": "Ga2O3", "space_group": "C2/m", "defect": "a vacancy of Ga", "symbol": "v_Ga", "level": "(0/-1)", "lies_on": "site 1 of Ga's 2 kinds (4 O at a mean 1.84 Å in the crystal)", "method": "Every value is calculated by DFT, and not measured, in our plane-wave PAW DFT code. Each is under its method's name: the screened hybrid HSE06; DD-r²SCAN, which is r²SCAN with a share of 1/ε∞ = 0.265 of unscreened exact exchange; the middle-range hybrid HISS; or plain r²SCAN, whose gap is too narrow. The cell has 170 sites, on r²SCAN's lattice, with one mean-value k-point and smooth cutoffs centred on 510 eV (HSE06 and HISS) and 540 eV (DD-r²SCAN and r²SCAN). Each charge's start came from a search of many sites, shapes and spins in r²SCAN and HSE06, on an earlier build. HSE06 relaxed those starts. To find two states that a downhill path joins, one charge's structure is then given the other charge and relaxed. Each method relaxed both states at those spins, and followed each along the line through the minima, with closed shells kept unpolarised. Lower electronic states were searched for at both minima's structures, and not at the other points. The points take a looser SCF tolerance than the default, which moved a test's energy by under 0.2 meV. Where the carrier leaves its orbital on the defect, the difference of the two curves is extended as a straight line. Levels have Kumagai and Oba's correction (Phys. Rev. B 89, 195205), and count from that method's own band edges. The ions beyond the cell are added, as a second vibration that a point charge displaces, to the relaxation energies, Huang–Rhys factors, light, barriers and cross-sections. Cross-sections follow Alkauskas, Yan and Van de Walle (Phys. Rev. B 90, 075202), on each method's anharmonic curves. All take HSE06's electron–phonon coupling with the bands within 26 meV of the edge, uncorrected for the cell's charge, and a point charge's Sommerfeld factor at HSE06's harmonic mean mass. That analysis is by our own code. There is no spin–orbit coupling, dispersion term, vibrational entropy or narrowing of the gap by vibrations.", "lab_check": {"result": "This kind missed most of the marks that were set before it was compared with measurements. Only its levels passed. The figures are HSE06's, mostly for Si, Ge and GaN, and no gate oxide or silicon nitride was checked.", "levels": "Passed in HSE06 and DD-r²SCAN, and missed in the other two. 55 of 57 were found, and missed by 0.13 eV on average (10% of the gap), and by up to 0.67. DD-r²SCAN's missed by 0.13, HISS's by 0.18 and r²SCAN's by 0.28. Differences within a host missed by 0.14 eV, which is 90% of their mean size, though those over 0.2 eV had the right sign in 93% of pairs. The only three in oxides (Ga₂O₃ and ZnO) were all about 0.4 eV too shallow (34 to 71% of their depth). HSE06's gaps of GaN and AlN are 8% too narrow, and the other hybrids' 5 to 16% too wide. Oxides' gaps may be further off.", "relaxation_energies": "Missed. 20 were too large by 0.17 eV on average (53% of the measured mean), as an offset and not a factor, and the other hybrids' were larger still. In GaN about 0.07 eV of that comes from how the measured ones are defined. Changes within a host were good to 28%, and those over 0.1 eV had the right sign in 96% of pairs. Ten phonon energies were 37% too low, largely as they leave out the ions beyond the cell.", "light": "Missed. All 16 energies were too low, by 0.45 eV on average (17%; DD-r²SCAN's missed by 12% and HISS's by 11%) and by up to 1.3 in ZnO, though changes over 0.2 eV within a host all had the right sign. Ten widths in GaN were within 11% on average, but their order was unreliable.", "cross_sections": "Missed badly. 30 of 44 got a value. The 16 that release under three times their relaxation energy were off by a median factor of 10, and by up to 10⁵. The other 14 were off by a median factor of about 6,000, and by up to 10¹⁰ or more, nearly all too low, as were all 7 at attractive centres.", "barriers": "Missed. The cross-sections' own had a value for only 11, which missed by 0.02 eV on average, or as much as their size. Of the 16 classical barriers on the curves, 8 were under 0.1 eV, and the rest were 0.12 to 2.3 eV. So a high barrier or a small cross-section here doesn't show that the real capture is slow."}, "known_error": "A random sample, of 69 levels of 25 defects, was repeated in HSE06 in a cell about twice as large, at one k-point. In gaps over 2 eV the levels moved by 0.3% of the gap on average, the relaxation energies by 1.5% of their mean and the barriers by 5% of theirs. In narrower gaps those were 1.3%, 7% and 27%, the last mostly in a few cases. Cross-sections typically moved under twofold, but at worst by over 10⁵ (in Ge). By the later, fuller set of those repeats, about one in nine distances between the minima, and one in seven Huang–Rhys factors, moved by 10% or more. Searching 26 crossings in all coordinates changed their barriers by about 20% of their mean, and lowered 5 by over 0.1 eV. In a small cell, VASP's HSE06 repeated 172 sums of the two relaxation energies to 0.3% of their mean in the wider gaps, and to 0.5% in the narrower. In one more it ended in another electronic state, and was 55% higher. A barrier that rests on an extended curve is rough. Searching 61 defects again, with three times the random moves, found a lower state at 7 of their 183 stable charges (4%).", "definitions": "Q is the mass-weighted distance along the straight line from the higher charge's minimum (x = 0) to the lower's (x = 1). A charge's relaxation energy is its energy at the other's structure above its own minimum. Its phonon energy is from the cell's curvature along Q about that minimum, and its Huang–Rhys factor counts the phonons in its relaxation. A barrier on the curves is the least classical energy at which the two states meet, with the carrier at its band's edge. Tunnelling or a crossing off the line can make a real activation energy far lower, and a repulsive centre's field adds to it. Marcus's is (released − λ)²/4λ, for the mean relaxation energy λ, where the two are within twofold. A capture is inverted if it releases more than the final charge's relaxation energy. Light's energies are vertical ones, between the level and that band's edge. They're given where they lie in the gap and both charges keep the carrier on the defect, and don't show that it glows. A width is at half height, for a Gaussian. It takes one vibration along the line for all those in the cell, and so is narrower than they would give wherever soft and stiff ones both take part. A cross-section is for direct capture by many phonons alone, into one final structure, and is the coefficient over √(3kT/m), with the density-of-states mass. It leaves out capture through excited or hydrogen-like states, other vibrations, Auger capture and light, so a real one can be far larger. The carrier is taken to be in its band, though many oxides trap holes by themselves. A host's atom between the sites, with an empty site beside it, has sometimes just swung aside by about 1 Å, with its bonds whole. A small v is a vacancy.", "notes_with_values_in_HSE06_unless_they_name_another_method": ["In this host HSE06 traps a hole with no defect, about 0.24 eV from its band's edge. So a defect binds one only by as much as its level is deeper than that.", "Some of these results are doubtful; see the notes after them."], "band_gap_eV": {"HSE06": 4.21, "DD-r²SCAN": 5.54, "HISS": 5.39, "r²SCAN": 3.02}, "level_above_valence_band_eV": {"HSE06": 1.17, "DD-r²SCAN": 1.89, "HISS": 1.69, "r²SCAN": 0.43}, "distance_between_the_minima_u½Å": {"HSE06": 2.61, "DD-r²SCAN": 2.68, "HISS": 2.83, "r²SCAN": 2.29}, "longest_move_of_an_atom_Å": {"HSE06": 0.23, "DD-r²SCAN": 0.25, "HISS": 0.24, "r²SCAN": 0.19}, "part_of_each_relaxation_energy_from_ions_beyond_the_cell_eV": 0.3, "states": [{"charge": 0, "net_spin_μB": 1, "structure_in_HSE06": "One Ga lies between the sites, with 6 O at 1.90 to 2.02 Å. A 4-fold site of Ga is empty, 1.81 Å from the Ga. A 4-fold site of Ga is empty, 1.81 Å from the Ga. The two empty sites are 3.61 Å apart.", "relaxation_is_a_rough_one_from_an_extended_curve_in": "r²SCAN", "relaxation_energy_eV": {"HSE06": 1.03, "DD-r²SCAN": 1.25, "HISS": 1.35, "r²SCAN": 0.72}, "phonon_energy_meV": {"HSE06": 35, "DD-r²SCAN": 36, "HISS": 34, "r²SCAN": 30}, "Huang_Rhys_factor": {"HSE06": 25.0, "DD-r²SCAN": 31.0, "HISS": 34.0, "r²SCAN": 18.0}}, {"charge": -1, "net_spin_μB": 2, "structure_in_HSE06": "One Ga lies between the sites, with 6 O at 1.97 to 2.03 Å. A 4-fold site of Ga is empty, 1.80 Å from the Ga. A 4-fold site of Ga is empty, 1.80 Å from the Ga. The two empty sites are 3.61 Å apart.", "relaxation_energy_eV": {"HSE06": 1.48, "DD-r²SCAN": 1.59, "HISS": 1.65, "r²SCAN": 1.0}, "phonon_energy_meV": {"HSE06": 38, "DD-r²SCAN": 39, "HISS": 39, "r²SCAN": 36}, "Huang_Rhys_factor": {"HSE06": 35.0, "DD-r²SCAN": 37.0, "HISS": 38.0, "r²SCAN": 23.0}}], "electron_capture": {"reaction": "v_Ga(0) + e⁻ → v_Ga(-1)", "centre": "neutral", "energy_released_eV": {"HSE06": 3.04, "DD-r²SCAN": 3.65, "HISS": 3.7, "r²SCAN": 2.59}, "barrier_rests_on_an_extended_curve_in": "HSE06, DD-r²SCAN, HISS and r²SCAN", "barrier_on_the_curves_eV": {"HSE06": "0.3 to 0.4, by whether the extension is straight or follows the carrier's eigenvalue, whose 0.3 is usually the nearer", "DD-r²SCAN": 0.61, "HISS": 0.6, "r²SCAN": "0.3 to 0.8, by whether the extension is straight or follows the carrier's eigenvalue, whose 0.3 is usually the nearer"}, "Marcus's_barrier_eV": {"HSE06": 0.63, "DD-r²SCAN": 0.87, "HISS": 0.81, "r²SCAN": 0.86}, "emitted_light_eV": {"HSE06": 1.55, "DD-r²SCAN": 2.06, "HISS": 2.05, "r²SCAN": 1.59}, "its_width_at_0_K_eV": {"HSE06": 0.61, "DD-r²SCAN": 0.66, "HISS": 0.65, "r²SCAN": 0.49}, "absorbed_light_that_frees_the_carrier_eV": {"HSE06": 4.07, "DD-r²SCAN": 4.91, "HISS": 5.05}, "doubts_on_the_cross_section": "The coupling along the line is very weak, as it is where symmetry forbids it, so other vibrations, or a band just past the edge, may carry the capture.", "direct_multiphonon_cross_section_at_300_K_cm²": {"DD-r²SCAN": "under 1e-24", "HISS": "under 1e-24"}, "in_HSE06": {"coupling_eV_per_u½Å": 0.0002, "coupling_taken_at": "v_Ga(0)", "Sommerfeld_factor_at_300_K": 1.0}}, "hole_capture": {"reaction": "v_Ga(-1) + h⁺ → v_Ga(0)", "centre": "attractive", "energy_released_eV": {"HSE06": 1.17, "DD-r²SCAN": 1.89, "HISS": 1.69, "r²SCAN": 0.43}, "barrier_rests_on_an_extended_curve_in": "HSE06, DD-r²SCAN, HISS and r²SCAN", "barrier_on_the_curves_eV": {"HSE06": 0.0, "DD-r²SCAN": 0.14, "HISS": 0.03, "r²SCAN": 0.03}, "Marcus's_barrier_eV": {"HSE06": 0.0, "DD-r²SCAN": 0.04, "HISS": 0.01, "r²SCAN": 0.05}, "emitted_light_eV": {"HSE06": 0.14, "DD-r²SCAN": 0.63, "HISS": 0.34}, "its_width_at_0_K_eV": {"DD-r²SCAN": 0.47}, "absorbed_light_that_frees_the_carrier_eV": {"HSE06": 2.66, "DD-r²SCAN": 3.48, "HISS": 3.34, "r²SCAN": 1.44}, "doubts_on_the_cross_section": "The coupling along the line is very weak, as it is where symmetry forbids it, so other vibrations, or a band just past the edge, may carry the capture. An attractive centre often captures much faster through its hydrogen-like states.", "direct_multiphonon_cross_section_at_300_K_cm²": {"HSE06": 9.9e-15, "DD-r²SCAN": 4.9e-16, "HISS": 5.3e-15, "r²SCAN": 2.9e-15}, "its_range_among_the_hybrids_in_decades": 1.3, "in_HSE06": {"coupling_eV_per_u½Å": 0.0034, "coupling_taken_at": "v_Ga(0)", "Sommerfeld_factor_at_300_K": 28.0, "coefficient_at_300_K_cm³_per_s": 6e-08, "cross_section_cm²": {"150 K": 2.2e-14, "450 K": 5.8e-15}, "its_activation_energy_near_300_K_eV": -0.03}}, "agreement_between_methods": {"the_level_lies": {"in the gap's lower half": "HSE06, DD-r²SCAN, HISS and r²SCAN"}, "the_lower_barrier_on_the_curves_is": {"the hole's": "DD-r²SCAN and HISS"}, "the_electron's_capture_is": {"inverted": "HSE06, DD-r²SCAN, HISS and r²SCAN"}, "the_hole's_capture_is": {"inverted": "HSE06, DD-r²SCAN and HISS", "not inverted": "r²SCAN"}, "range_of_λ_among_the_hybrids_as_percent_of_its_mean": 17}, "atoms_in_HSE06": {"orbital_that_takes_the_carrier": "By Löwdin's projections at x = 0.5 and one k-point, which can make like atoms differ, it has 44% on O4 (mostly p) and 43% on O3 (mostly p), and 1% on the half of the atoms that is furthest from the defect.", "bonds_and_near_distances_that_change_most_Å_from_0_to_-1": ["O3–O4 2.29 → 2.71", "O6–O4 3.180 → 3.060", "O5–O3 3.186 → 3.067", "O3–O1 2.957 → 2.848", "Ga5–O4 2.014 → 1.910", "O3–Ga4 2.012 → 1.910", "O1–Ga1 1.898 → 1.967", "Ga1–O2 1.898 → 1.966", "Ga3–O4 1.869 → 1.818", "Ga2–O3 1.867 → 1.817"], "shortest_distances_between_a_vacancy's_neighbours_Å": ["O–O 2.96 → 2.85 (3.04 in the perfect crystal)", "O–O 2.96 → 2.85 (3.04 in the perfect crystal)", "O–O 2.89 → 2.99 (2.96 in the perfect crystal)", "O–O 2.89 → 2.99 (2.96 in the perfect crystal)", "O–O 2.99 → 2.99 (2.96 in the perfect crystal)", "O–O 2.99 → 2.99 (2.96 in the perfect crystal)"], "columns": "atom | place at x = 0, in Å from the defect's middle | move to x = 1, in Å | moments at x = 0 and 1, in μB | Bader charges likewise", "nearest_atoms": ["Ga1 | 0.00 0.10 0.00 | 0.00 -0.14 0.00 | 0.00 0.00 | 2.06 2.06", "O1 | 0.36 1.40 -1.33 | 0.00 -0.02 0.03 | 0.01 0.01 | -1.33 -1.33", "O2 | -0.36 1.40 1.34 | 0.01 -0.02 -0.03 | 0.01 0.01 | -1.33 -1.33", "O3 | 0.29 -1.55 -1.11 | 0.07 0.08 -0.20 | -0.46 0.01 | -1.04 -1.33", "O4 | -0.29 -1.55 1.11 | -0.07 0.08 0.20 | -0.47 0.01 | -1.04 -1.33", "O5 | -1.20 -0.04 -3.49 | -0.03 0.00 -0.02 | 0.88 0.87 | -0.72 -0.73", "O6 | 1.20 -0.05 3.49 | 0.03 -0.01 0.02 | 0.88 0.87 | -0.72 -0.73", "O7 | 2.01 -0.04 0.20 | 0.02 -0.01 0.00 | 0.00 0.00 | -1.35 -1.36", "O8 | -2.01 -0.04 -0.20 | -0.01 -0.01 0.00 | 0.00 0.00 | -1.35 -1.36", "Ga2 | -0.75 -3.01 -1.63 | 0.07 0.08 0.00 | -0.01 0.00 | 1.99 1.98", "Ga3 | 0.74 -3.02 1.64 | -0.07 0.08 -0.01 | -0.01 0.00 | 1.99 1.98", "Ga4 | 2.30 -1.55 -1.06 | -0.04 0.01 -0.05 | -0.01 0.00 | 2.03 2.03", "Ga5 | -2.30 -1.55 1.07 | 0.05 0.00 0.05 | -0.01 0.00 | 2.04 2.03"]}, "curves_in_HSE06": {"columns": "x | Q in u½Å | the cell's energy in eV above its own minimum, of v_Ga(0) | of v_Ga(-1). Brackets mark a point that the curve leaves out, as one charge's electrons are changing their state there or before it, and a dash one that wasn't obtained.", "points": ["-1.41 | -3.68 | (2.213) | (4.666)", "-1.08 | -2.81 | 1.431 | (3.346)", "-0.74 | -1.93 | 0.627 | (2.466)", "-0.39 | -1.01 | 0.160 | (1.896)", "0.00 | 0.00 | 0.000 | 1.188", "0.25 | 0.65 | 0.060 | 0.672", "0.50 | 1.30 | 0.228 | 0.296", "0.75 | 1.96 | 0.480 | 0.073", "1.00 | 2.61 | (0.732) | 0.000", "1.34 | 3.51 | (0.937) | 0.136", "1.73 | 4.51 | – | 0.594", "2.12 | 5.54 | – | 1.394", "2.54 | 6.64 | – | 2.593"]}, "repeats": {"HSE06_in_80_sites_at_one_k_point": {"level_above_valence_band_eV": 1.27, "distance_u½Å": 2.54, "relaxation_energies_eV": [1.07, 1.49], "barriers_eV": {"electron": "0.2 to 0.4, by whether the extension is straight or follows the carrier's eigenvalue, whose 0.2 is usually the nearer", "hole": 0.0}}, "HSE06_in_340_sites_at_one_k_point": {"level_above_valence_band_eV": 1.17, "distance_u½Å": 2.69, "relaxation_energies_eV": [1.03, 1.49], "barriers_eV": {"electron": "0.3 to 0.4, by whether the extension is straight or follows the carrier's eigenvalue, whose 0.3 is usually the nearer", "hole": 0.0}, "cross_sections_at_300_K_cm²": {"hole": 7e-14}}}, "host_crystal": {"primitive_cell_Å": ["0.0000 3.0398 0.0000", "-1.3888 0.0000 5.6410", "6.1283 -1.5199 0.0022"], "supercell_matrix": [[-2, -2, -1], [-4, 1, 0], [1, -1, -2]], "nearest_image_Å": 12.6, "means_over_directions_in_r²SCAN": {"optical_permittivity": 3.78, "static_permittivity": 11.0, "mean_longitudinal_optical_phonon_meV": 80}, "masses_of_one_band_and_valley_in_HSE06": {"electron": {"density_of_states": 0.27, "harmonic_mean": 0.27}, "hole": {"density_of_states": 3.7, "harmonic_mean": 3.6}}}, "notes_on_the_results": {"notes_with_values_in_HSE06_unless_they_name_another_method": ["This v_Ga(0) lies 0.21 eV above the lowest that was found at that charge, and so is metastable. The level between the two charges' lowest states is at 1.39 eV from the valence band's edge.", "v_Ga(0) is never the lowest charge (a negative U), by at least 0.16 eV: +1 and -1 are equal at 1.54 eV from the valence band's edge.", "v_Ga(0) has opposed moments, and may be a broken-symmetry stand-in for its true spin state.", "In HSE06, DD-r²SCAN, HISS and r²SCAN v_Ga(-1) changes its electronic state on the way to the conduction band, probably as its remaining hole hops to the carrier's atom. Its curve is extended from before that change.", "In HSE06 the carrier changes its orbital on the defect between the minima. The curves keep to one orbital, so barriers beyond that change are less sure."]}, "run_times": ["HSE06 relaxation and search for lower electronic states in our DFT code, 4 runs (169 atoms): 25 to 45 s each on one H200.", "HSE06 in our DFT code: both charges' relaxations, the points of both curves, and the searches for lower electronic states, 3 runs (79 to 339 atoms): 134 to 1,124 s each on one H200.", "HSE06 relaxation of the perfect supercell, and band edges in the primitive cell, in our DFT code, 3 runs (80 to 340 atoms): 13 to 27 s each on one H200.", "HSE06 electron–phonon couplings with the band edges in our DFT code, 2 runs (169 to 339 atoms): 220 to 1,113 s each on one H200.", "DD-r²SCAN in our DFT code: both charges' relaxations, the points of both curves, and the searches for lower electronic states (169 atoms): 407 s on one H200.", "DD-r²SCAN relaxation of the perfect supercell, and band edges in the primitive cell, in our DFT code (170 atoms): 17 s on one H200.", "HISS in our DFT code: both charges' relaxations, the points of both curves, and the searches for lower electronic states (169 atoms): 365 s on one H200.", "HISS relaxation of the perfect supercell, and band edges in the primitive cell, in our DFT code (170 atoms): 51 s on one H200.", "r²SCAN in our DFT code: both charges' relaxations, the points of both curves, and the searches for lower electronic states (169 atoms): 827 s on 32 vCPUs (AMD EPYC).", "r²SCAN relaxation of the perfect supercell, and band edges in the primitive cell, in our DFT code (170 atoms): 20 s on 32 vCPUs (AMD EPYC).", "two points in the RPA on HSE06's orbitals in our DFT code, in the small cell, 2 runs (79 atoms): 171 to 179 s each on one H200."]}